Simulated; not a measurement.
{"property": "formation energy and charge levels of a defect in a 2D semiconductor or insulator", "host": "monolayer PtSe₂ (1T)", "formula": "PtSe2", "defect": "Nb on a site of Pt beside O on a site of Se", "symbol": "Nb_Pt–O_Se", "series": ["Atoms on a site of Pt, beside O on a site of Se, in monolayer PtSe₂, with what is put in changing", "Monolayers with Nb on the site of a cation beside O on the site of an anion, with the host changing"], "method": "Plane-wave PAW DFT in our DFT code, on a free-standing monolayer that repeats only in its plane, with no symmetry and no vibrations. r²SCAN+rVV10 made 80 rough relaxations in a cell of 36 sites at one k-point, from different sites, remade bonds, random moves and net spins, and from the lowest neutral shapes among 120 relaxations in a learned potential. The search had no starts from the learned potential PET-MAD. In 3,051 other cases its starts gave a neutral form over 0.1 eV (4% of a typical gap) below the other first starts' in 1.0%, and such a form of another defect in 2.4%. That test covered only neutral states. r²SCAN+rVV10 relaxed the lowest few at each charge in the main cell of 75 sites at Γ, and HSE06, which has no dispersion here, relaxed the lowest few of those, and each charge's shape at the next. r²SCAN+rVV10 also tried HSE06's lowest. rev-vdW-DF2 relaxed only r²SCAN+rVV10's lowest, or failing that HSE06's. Each of these three functionals has its own lattice, which is held. Forces were brought under 0.025 eV/Å. The charges from −2 to +2 were tried. The screened hybrid is a single point on HSE06's structure. It is r²SCAN with a share of exact exchange that follows the sheet's calculated screening, from 6% at short range to 100% at long range. Spin–orbit coupling is only in the values that name it, which are single points with any moment along the normal. Each listed charge's lowest state in the main cell was tested by our DFT code's search for lower electronic states. A charged cell is corrected to a lone defect by our own form of the dielectric-slab correction (after Komsa and others, Phys. Rev. X 4, 031044), with r²SCAN+rVV10's static polarisabilities and the far atoms' potentials. The large cell has 192 sites.", "lab_check_and_known_error": "This kind missed its lab check for levels, sites and ionisation energies, and passed it for the type of doping. The levels were measured by tunnelling in Mo and W dichalcogenides on substrates, while these sheets are free, and are themselves uncertain by 0.1 to 0.35 eV. With spin–orbit shifts added, HSE06's one-electron levels missed 21 measured depths by 0.30 eV on average (14% of the gap, against a mark of 10%), mostly by being shallower, and ordered 87% of clearly different pairs rightly. Its charge transition levels missed 12 by 0.29 eV (15%), the screened hybrid's by 0.27 (14%), and both ordered only 55% rightly. HSE06 had the measured type of doping in 24 of 26 cases, and the site, shape or spin in 10 of 14, some of them measured on thicker crystals, and two hosts' ionisation energies missed by 3% on average. Before doubtful measurements were set aside those were 25 of 29, 10 of 15 and, for three hosts, 6%. No formation energy was checked against a measurement. In r²SCAN+rVV10, and mostly in Mo and W dichalcogenides, a cell about twice as large moved formation energies and levels by 0.02 eV on average (under 1% of the mean energy or gap), though a shallow carrier's can move by 0.2. In that functional VASP repeated 49 formation energies to 0.02 eV on average (0.7% of their mean size), and 99 levels to under 0.01 eV (0.3% of the gap). In 59 cases from across this kind, a search with three times the starts found an HSE06 state that was over 0.1 eV lower (4% of a typical gap) at 10 of 195 charges, by up to 0.85 eV, though at none in a Mo or W dichalcogenide.", "definitions": "A defect counts as named while its guests stay near their sites and no other atom leaves its own by most of a bond. Other defects of the same atoms, such as swaps, weren't searched in full. Charge transition levels are thermodynamic, between the lowest shapes and spins found at each charge, and include the weakly screened energy of charging a sheet in vacuum. Of the band gaps, only the screened hybrid's and G₀W₀'s have that energy too, so a level just beyond another method's edge (a negative depth) can be inside a free sheet's gap. The screened hybrid's depths can be a few tenths of an eV too large, as its gap is mostly wider than G₀W₀'s and lacks spin–orbit coupling. A substrate or a dielectric would narrow the gap, and make donors and acceptors shallower. A carrier spreads over the cell if its mean weight on the outer half of the atoms is over 60% of that on all. A charge that is only such a carrier isn't counted, and a method that doesn't hold a charge has no value for its levels. A defect that is positive at mid-gap acts as a donor, and one that is negative as an acceptor, while a neutral one may still be a deep trap. There two charges are given where a level lies within 0.1 eV, and a neutral defect's spread carrier counts as given up. The screening length is 2π times the in-plane polarisability. One-electron levels are Kohn–Sham eigenvalues above that method's valence band, aligned by the far atoms with no charge correction. They're among the ten bands on either side of the last filled one, less those that spread over the cell. Without spin or spin–orbit coupling each holds two electrons. HSE06's solid reservoirs have r²SCAN+rVV10's cells, which are scaled to its own minimum unless they hold layers, chains or molecules. In a limit that is rich in one of the host's elements, the monolayer sets the other's, and no further compound is considered. A method in which the monolayer is unstable against its elements has no such limits. Heights count from the bent sheet, and nearest atoms are in Å from the defect's middle, with z along the normal. Moments are Hirshfeld's. A small v is a vacancy.", "notes": ["In HSE06 at the charge -1 the O is bonded only to the Nb, so the pair's name fits poorly there.", "HSE06 suits metals poorly, so its formation energies that rest on metallic Pt are less sure, though the levels don't rest on that. In HSE06, r²SCAN+rVV10 and rev-vdW-DF2 that metal has a cohesion of about 4.9, 6.1 and 5.9 eV an atom.", "Nb_Pt–O_Se(-1) has opposed moments in HSE06, which favours them, so it may be a broken-symmetry stand-in for the true spin state. Its largest moment is 0.4 μB there, and 0.3 in r²SCAN+rVV10.", "In r²SCAN+rVV10 the level to the charge +2 lies well inside the valence band, and isn't listed.", "In HSE06 the level to the charge -2 lies well inside the conduction band, and isn't listed."], "host_values": {"lattice_constants_Å": {"HSE06": [3.692], "r²SCAN+rVV10": [3.684], "rev-vdW-DF2": [3.719]}, "bonds_in_HSE06_Å": {"Pt–Se": [2.5]}, "band_gap_eV": {"HSE06": 1.98, "screened hybrid": 2.47, "r²SCAN+rVV10": 1.57, "rev-vdW-DF2": 1.3, "r²SCAN+rVV10 with spin–orbit coupling": 1.4, "G₀W₀ from r²SCAN, on HSE06's structure": 2.35}, "valence_band_from_the_vacuum_eV": {"HSE06": -6.13, "screened hybrid": -6.44, "r²SCAN+rVV10": -5.95, "rev-vdW-DF2": -5.86, "r²SCAN+rVV10 with spin–orbit coupling": -5.75}, "static_screening_length_in_r²SCAN+rVV10_Å": 45.9, "formation_energy_eV_per_formula_unit": {"HSE06": -1.55, "r²SCAN+rVV10": -1.06, "rev-vdW-DF2": -0.88}}, "formation_energy_when_neutral_eV": {"caution": "Some of these results are doubtful; see the notes after them.", "from bcc Nb, O₂ gas, fcc Pt and solid Se (P3_121)": {"HSE06": -1.47, "r²SCAN+rVV10": -2.0, "rev-vdW-DF2": -1.85, "r²SCAN+rVV10 in the large cell": -1.91}, "on the two limits": "They are lower bounds, since a guest's own compounds with the host's elements may form first, which can raise them by several eV.", "Pt-rich, with Nb from bcc Nb and O from O₂ gas": {"HSE06": -2.25, "r²SCAN+rVV10": -2.53, "rev-vdW-DF2": -2.29}, "Se-rich, with Nb from bcc Nb and O from O₂ gas": {"HSE06": -3.02, "r²SCAN+rVV10": -3.06, "rev-vdW-DF2": -2.73}, "notes_on_the_results": {"caution": ["The defect overlaps its images, so this value depends on the cell's size. In r²SCAN+rVV10 it moves by +0.14 eV from Γ to the zone's boundary."]}}, "energy_to_part_it_into_its_two_neutral_defects_eV": {"HSE06": 1.74, "r²SCAN+rVV10": 1.59, "rev-vdW-DF2": 1.55}, "charge_with_the_Fermi_level_at_mid_gap": {"HSE06": "0", "screened hybrid": "0", "r²SCAN+rVV10": "0", "rev-vdW-DF2": "0"}, "charges_stable_within_the_gap": {"HSE06": [1, 0, -1], "screened hybrid": [1, 0, -1]}, "charge_transition_levels": [{"transition": "(+1/0)", "from_the_vacuum_eV": {"HSE06": -5.47, "screened hybrid": -5.43, "r²SCAN+rVV10": -5.39, "rev-vdW-DF2": -5.39, "r²SCAN+rVV10 with spin–orbit coupling": -5.38, "r²SCAN+rVV10 in the large cell": -5.36}, "above_the_valence_band_eV": {"HSE06": 0.67, "screened hybrid": 1.01, "r²SCAN+rVV10": 0.56, "rev-vdW-DF2": 0.47, "r²SCAN+rVV10 with spin–orbit coupling": 0.38, "r²SCAN+rVV10 in the large cell": 0.59}, "below_the_conduction_band_eV": {"HSE06": 1.31, "screened hybrid": 1.46, "r²SCAN+rVV10": 1.01, "rev-vdW-DF2": 0.83, "r²SCAN+rVV10 with spin–orbit coupling": 1.02, "r²SCAN+rVV10 in the large cell": 0.98}}, {"transition": "(0/-1)", "from_the_vacuum_eV": {"HSE06": -4.71, "screened hybrid": -4.68, "r²SCAN+rVV10": -4.58, "rev-vdW-DF2": -4.71, "r²SCAN+rVV10 with spin–orbit coupling": -4.56, "r²SCAN+rVV10 in the large cell": -4.58}, "above_the_valence_band_eV": {"HSE06": 1.42, "screened hybrid": 1.77, "r²SCAN+rVV10": 1.37, "rev-vdW-DF2": 1.15, "r²SCAN+rVV10 with spin–orbit coupling": 1.19, "r²SCAN+rVV10 in the large cell": 1.37}, "below_the_conduction_band_eV": {"HSE06": 0.55, "screened hybrid": 0.71, "r²SCAN+rVV10": 0.2, "rev-vdW-DF2": 0.16, "r²SCAN+rVV10 with spin–orbit coupling": 0.21, "r²SCAN+rVV10 in the large cell": 0.21}}], "agreement_of_the_methods": "HSE06, r²SCAN+rVV10 and rev-vdW-DF2 agree on the sign of the formation energy from the elements, and span 0.53 eV, or 26% of the largest. HSE06, screened hybrid, r²SCAN+rVV10 and rev-vdW-DF2 agree on its charge at mid-gap. From the vacuum, the 4 functionals' (+1/0) levels span 0.08 eV, or 4% of HSE06's gap. From the vacuum, the 4 functionals' (0/-1) levels span 0.13 eV, or 7% of HSE06's gap.", "states": [{"charge": 1, "method": "HSE06", "net_spin_μB": 0, "structure": "One Nb lies 0.17 Å along the normal and 0.48 Å sideways from a site of Pt, with 1 O at 1.81 Å, 5 Se at 2.52, 2.55, 2.73 (×2) and 2.86 Å and 3 Pt at 3.20, 3.28 and 3.56 Å. One O lies 0.38 Å inwards and 0.17 Å sideways from a site of Se, with 1 Nb at 1.81 Å and 2 Pt at 2.34 and 2.41 Å. The two sites are 2.50 Å apart. The Nb and the O are 1.81 Å apart.", "Bader_charges_e": ["Nb +2.07", "O -1.01"], "one_electron_levels_in_the_gap_eV": {"HSE06": ["1.66: empty, 52% on Se, 39% on Pt, 6% on O", "1.79: empty, 51% on Se, 32% on Pt, 15% on Nb", "1.92: empty, 55% on Se, 33% on Pt, 11% on Nb"], "r²SCAN+rVV10 with spin–orbit coupling": ["1.06 (×2): empty", "1.17 (×2): empty", "1.29 (×4): empty"]}, "charge_correction_eV": 0.71, "nearest_atoms": ["Nb -0.14 -0.82 0.13", "O 0.14 0.82 0.85", "Pt -1.62 2.00 -0.15", "Se 1.96 -2.15 1.27", "Pt 2.01 2.01 -0.09", "Se 0.15 -3.26 -1.33", "Se 2.02 -0.12 -1.40", "Se -1.75 -0.06 -1.65", "Se -1.70 -2.27 1.53", "Se 0.21 3.13 -1.43", "Pt -3.40 -1.15 -0.02", "Se -3.41 1.00 1.26", "Se -1.60 4.07 1.23", "Se 3.82 0.98 1.26", "Se 2.00 4.11 1.26", "Pt 2.01 -4.31 0.00", "Pt 3.85 -1.15 -0.03", "Pt -1.64 -4.34 0.05"]}, {"charge": 0, "method": "HSE06", "net_spin_μB": 1, "structure": "One Nb lies 0.22 Å along the normal and 0.49 Å sideways from a site of Pt, with 1 O at 1.76 Å, 5 Se at 2.54, 2.56, 2.70, 2.74 and 2.94 Å and 2 Pt at 3.21 and 3.27 Å. One O lies 0.09 Å inwards and 0.63 Å sideways from a site of Se, with 1 Nb at 1.76 Å and 1 Pt at 2.29 Å. From it, that site's other neighbours are 1 Pt at 3.07 Å. The two sites are 2.50 Å apart. The Nb and the O are 1.76 Å apart.", "largest_moments_μB": ["Se 0.38", "Pt 0.38"], "Bader_charges_e": ["Nb +2.11", "O -0.97"], "one_electron_levels_in_the_gap_eV": {"HSE06": ["0.54: up, filled, 64% on Se, 33% on Pt", "1.88 (×2): up, empty, 55% on Se, 36% on Pt, 6% on Nb", "1.94: up, empty, 58% on Se, 35% on Pt, 7% on Nb", "1.78: down, empty, 53% on Se, 39% on Pt", "1.88: down, empty, 55% on Se, 34% on Pt, 10% on Nb", "1.94: down, empty, 60% on Se, 36% on Pt"], "r²SCAN+rVV10 with spin–orbit coupling": ["0.46: filled", "1.12: empty", "1.29 (×3): empty", "1.33: empty"]}, "nearest_atoms": ["Nb 0.07 -0.73 0.22", "O -0.07 0.73 1.19", "Pt -1.43 2.10 -0.04", "Se 2.19 0.00 -1.29", "Se 2.20 -2.04 1.32", "Se -1.54 0.07 -1.58", "Se 0.37 -3.23 -1.30", "Se -1.51 -2.25 1.54", "Pt 2.31 2.17 -0.11", "Se -3.25 1.07 1.32", "Pt -3.18 -1.07 0.02", "Se 0.42 3.19 -1.33", "Se -1.36 4.19 1.30", "Pt 2.23 -4.21 0.04", "Pt 4.08 -1.03 -0.01", "Se 4.10 1.14 1.22", "Se 2.32 4.24 1.22", "Pt -1.42 -4.28 0.07"]}, {"charge": -1, "method": "HSE06", "net_spin_μB": 0, "structure": "One Nb lies 0.39 Å along the normal and 0.38 Å sideways from a site of Pt, with 1 O at 1.70 Å, 5 Se at 2.58 (×2), 2.70, 2.72 and 2.96 Å and 2 Pt at 3.36 and 3.42 Å. One O lies 0.44 Å outwards and 0.83 Å sideways from a site of Se, with 1 Nb at 1.70 Å. From it, that site's other neighbours are 2 Pt at 3.14 and 3.32 Å. The two sites are 2.50 Å apart. The Nb and the O are 1.69 Å apart.", "largest_moments_μB": ["Pt -0.36", "Se 0.36", "Se -0.36", "Pt 0.35"], "Bader_charges_e": ["Nb +2.14", "O -0.92"], "one_electron_levels_in_the_gap_eV": {"HSE06": ["0.11: up, filled, 86% on Se, 11% on Pt", "0.55: up, filled, 63% on Se, 33% on Pt", "1.87: up, empty, 54% on Se, 40% on Pt", "0.10: down, filled, 86% on Se, 11% on Pt", "0.57: down, filled, 64% on Se, 33% on Pt", "1.86: down, empty, 55% on Se, 40% on Pt"], "r²SCAN+rVV10 with spin–orbit coupling": ["0.07 (×2): filled", "0.50: filled", "0.59: filled", "1.22: empty", "1.28: empty"]}, "charge_correction_eV": 0.78, "nearest_atoms": ["Nb -0.04 -0.53 0.43", "O 0.04 0.53 1.75", "Se 1.98 0.22 -1.20", "Se 0.18 -2.98 -1.22", "Pt 2.06 2.42 -0.08", "Se -1.75 -2.08 1.58", "Se -1.62 0.33 -1.41", "Pt -1.62 2.45 -0.11", "Se 2.09 -1.90 1.42", "Pt -3.37 -0.80 0.06", "Se 0.24 3.46 -1.35", "Se -3.40 1.40 1.28", "Se 3.87 1.38 1.28", "Pt 3.88 -0.80 0.06", "Se -1.60 4.51 1.22", "Se 2.07 4.51 1.22", "Pt 2.05 -3.99 0.08", "Pt -1.64 -4.06 0.09"], "next_states_found": [{"higher_by_eV": {"HSE06": 0.16}, "net_spin_μB": 0, "structure": "One Nb lies 0.27 Å along the normal and 0.44 Å sideways from a site of Pt, with 1 O at 1.79 Å, 5 Se at 2.65 (×2), 2.69 (×2) and 2.96 Å and 2 Pt at 3.25 and 3.41 Å. One O lies 0.11 Å inwards and 0.54 Å sideways from a site of Se, with 1 Nb at 1.79 Å and 1 Pt at 2.18 Å. From it, that site's other neighbours are 1 Pt at 3.00 Å. The two sites are 2.50 Å apart. The Nb and the O are 1.78 Å apart. Its moments are opposed (a broken-symmetry state), so this isn't a true gap between multiplets."}, {"higher_by_eV": {"HSE06": 0.17}, "net_spin_μB": 2, "structure": "One Nb lies 0.26 Å along the normal and 0.44 Å sideways from a site of Pt, with 1 O at 1.79 Å, 5 Se at 2.64 (×2), 2.68, 2.70 and 2.97 Å and 2 Pt at 3.25 and 3.42 Å. One O lies 0.11 Å inwards and 0.53 Å sideways from a site of Se, with 1 Nb at 1.79 Å and 1 Pt at 2.19 Å. From it, that site's other neighbours are 1 Pt at 3.00 Å. The two sites are 2.50 Å apart. The Nb and the O are 1.79 Å apart."}]}], "lowest_neutral_shapes_of_the_search": [{"method": "r²SCAN+rVV10, roughly, in the small cell", "above_the_lowest_eV": 0.0, "net_spin_μB": 1, "structure": "One Nb lies 0.19 Å along the normal and 0.51 Å sideways from a site of Pt, with 1 O at 1.78 Å, 5 Se at 2.54, 2.57, 2.69, 2.76 and 2.94 Å and 2 Pt at 3.19 and 3.26 Å. One O lies 0.13 Å inwards and 0.56 Å sideways from a site of Se, with 1 Nb at 1.78 Å and 1 Pt at 2.31 Å. From it, that site's other neighbours are 1 Pt at 2.99 Å. The two sites are 2.51 Å apart. The Nb and the O are 1.78 Å apart."}, {"method": "r²SCAN+rVV10, roughly, in the small cell", "above_the_lowest_eV": 0.03, "net_spin_μB": 1, "structure": "One Nb lies 0.24 Å along the normal and 0.39 Å sideways from a site of Pt, with 1 O at 1.80 Å, 5 Se at 2.55, 2.57, 2.71, 2.78 and 2.84 Å and 3 Pt at 3.34, 3.37 and 3.52 Å. One O lies 0.31 Å inwards and 0.47 Å sideways from a site of Se, with 1 Nb at 1.80 Å and 1 Pt at 2.22 Å. From it, that site's other neighbours are 1 Pt at 2.86 Å. The two sites are 2.51 Å apart. The Nb and the O are 1.80 Å apart."}, {"method": "r²SCAN+rVV10, roughly, in the small cell", "above_the_lowest_eV": 0.1, "net_spin_μB": 1, "structure": "One Nb lies 0.20 Å along the normal and 0.47 Å sideways from a site of Pt, with 1 O at 1.86 Å, 5 Se at 2.62 (×2), 2.69 (×2) and 2.95 Å and 2 Pt at 3.25 Å. One O lies 0.35 Å inwards from a site of Se, with 1 Nb at 1.86 Å and 2 Pt at 2.29 Å. The two sites are 2.51 Å apart. The Nb and the O are 1.87 Å apart."}], "run_times": ["r²SCAN+rVV10 single point in our DFT code (36 atoms): 16 s on 4 vCPUs (AMD EPYC).", "r²SCAN+rVV10 rough relaxations of the search, up to eight in turn, in our DFT code, 18 runs (36 atoms): 67 to 2,026 s each on 4 vCPUs (AMD EPYC 9755).", "relaxations with a learned potential, and not DFT (36 atoms): 8 s on one shared H100.", "r²SCAN+rVV10 single point in our DFT code, 6 runs (75 atoms): 33 to 184 s each on 16 vCPUs (AMD EPYC, AMD EPYC 9755).", "r²SCAN+rVV10 relaxation in our DFT code, 13 runs (75 atoms): 143 to 741 s each on 16 vCPUs (AMD EPYC 9755, Intel Xeon Platinum 8488C).", "HSE06 single point in our DFT code (75 atoms): 195 s on 16 vCPUs (AMD EPYC).", "HSE06 relaxation in our DFT code, 16 runs (75 atoms): 15 to 31 s each on one H100.", "HSE06 search for a lower electronic state in our DFT code, 5 runs (75 atoms): 34 to 50 s each on one H100.", "r²SCAN+rVV10 search for a lower electronic state in our DFT code, 4 runs (75 atoms): 330 to 424 s each on 16 vCPUs (AMD EPYC 9755).", "screened hybrid single point in our DFT code (75 atoms): 23 s on one H200.", "screened hybrid single point with a search for a lower electronic state in our DFT code, 4 runs (75 atoms): 41 to 98 s each on one H100.", "rev-vdW-DF2 single point in our DFT code (75 atoms): 33 s on 16 vCPUs (AMD EPYC).", "rev-vdW-DF2 relaxation with a search for a lower electronic state in our DFT code, 4 runs (75 atoms): 117 to 717 s each on 16 vCPUs (AMD EPYC 9755).", "r²SCAN+rVV10 spin–orbit single point in our DFT code (75 atoms): 12 s on one H100.", "r²SCAN+rVV10 spin–orbit single point with a search for a lower electronic state in our DFT code, 4 runs (75 atoms): 20 to 35 s each on one H100.", "r²SCAN+rVV10 single point in our DFT code (192 atoms): 16 s on one H200.", "r²SCAN+rVV10 relaxation in our DFT code, 4 runs (192 atoms): 26 to 49 s each on one H100."]}